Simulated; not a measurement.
{"series": "Exchange of hydroxide, oxide or water for C₃H₆O₃, to give M(IV) with 1 × L-lactate, at a net charge of 0", "what_changes": "the element M", "about": "These values are gathered from the members' own records, and the series may have further members that aren't given here. A pair of members is compared in the methods that have both. The methods disagree on it if two put it in opposite orders, each by more than any stated margin, and it's otherwise too close to tell if one is within that margin. Signs are counted likewise. A percentage is null where the mean size is within the margin. Agreement between methods doesn't show that they're right.", "quantities": [{"quantity": "log₁₀ K of exchange, with 12 outer waters", "methods_and_checks": ["Single points in def2-TZVPD and SMD water, with any CCSD(T) in a local approximation (DLPNO) and near its basis limit, on B3LYP-D4's structures and vibrations of the lowest forms that a learned potential proposed, at 25 °C. Any CCSD(T) has ωB97M-V's outer waters. All methods share their arrangements, which scatter by about 6 kJ/mol a solute, so small differences between members may be chance. We found too few measured constants of this sort to check it. As a rough guide, this is the check of our binding constants. Against 553 binding constants that were measured, or follow from measured constants, ωB97M-V's values with 12 outer waters were 2.5 powers of ten off on average (50% of their mean size), with a mean error of +1.8.", {"for": ["Ti"], "about": "The local approximation can err more for a metal's oxo ions than for other species. On seven such reactions it was within 0.04 eV of canonical CCSD(T) for four, and off by 1.0, 2.2 and 2.3 powers of ten for the rest, the last being for HMnO₄'s pKa with no outer waters, which it puts at −2.0 against the canonical −4.3 (about 50% off)."}], "members": [{"member": "Si", "note": "[Si(OH)₄] + C₃H₆O₃ ⇌ [Si(C₃H₅O₃)(OH)₃] + H₂O.", "ωB97M-V": -2.5, "PBE0-D3(BJ)": -1.6, "r²SCAN-D4": -2.5, "CCSD(T)": -2.7}, {"member": "Ti", "note": "[Ti(OH)₄(H₂O)₂] + C₃H₆O₃ ⇌ [Ti(C₃H₄O₃)(OH)₂(H₂O)₂] + 2 H₂O.", "ωB97M-V": 14.4, "PBE0-D3(BJ)": 14.7, "r²SCAN-D4": 14.0, "CCSD(T)": 16.0}, {"member": "Ge", "note": "[Ge(OH)₄] + C₃H₆O₃ ⇌ [Ge(C₃H₄O₃)(OH)₂(H₂O)] + H₂O.", "ωB97M-V": 5.3, "PBE0-D3(BJ)": 4.9, "r²SCAN-D4": 5.6, "CCSD(T)": 4.2}, {"member": "Zr", "note": "[Zr(OH)₄(H₂O)₂] + C₃H₆O₃ ⇌ [Zr(C₃H₄O₃)(OH)₂(H₂O)₃] + H₂O.", "ωB97M-V": 10.1, "PBE0-D3(BJ)": 8.8, "r²SCAN-D4": 8.8, "CCSD(T)": 10.7}, {"member": "Hf", "note": "[Hf(OH)₄(H₂O)₂] + C₃H₆O₃ ⇌ [Hf(C₃H₄O₃)(OH)₂(H₂O)₃] + H₂O.", "ωB97M-V": 9.7, "PBE0-D3(BJ)": 8.3, "r²SCAN-D4": 8.9, "CCSD(T)": 9.5}], "agreement": {"margin": 0.5, "all methods": {"on_each_member's_sign": {"agree": 5, "disagree": 0}, "on_each_pair's_order": {"agree": 9, "disagree": 0, "too_close_to_tell": 1}}, "PBE0-D3(BJ) against ωB97M-V": {"on_each_member's_sign": {"agree": 5, "disagree": 0}, "on_each_pair's_order": {"agree": 9, "disagree": 0, "too_close_to_tell": 1}, "mean_difference": -0.38, "mean_absolute_difference_as_percent_of_the_mean_size": 10.2, "mean_absolute_difference_in_changes_between_members_as_percent_of_their_mean_size": 16.1}, "r²SCAN-D4 against ωB97M-V": {"on_each_member's_sign": {"agree": 5, "disagree": 0}, "on_each_pair's_order": {"agree": 9, "disagree": 0, "too_close_to_tell": 1}, "mean_difference": -0.44, "mean_absolute_difference_as_percent_of_the_mean_size": 6.7, "mean_absolute_difference_in_changes_between_members_as_percent_of_their_mean_size": 10.4}, "CCSD(T) against ωB97M-V": {"on_each_member's_sign": {"agree": 5, "disagree": 0}, "on_each_pair's_order": {"agree": 9, "disagree": 0, "too_close_to_tell": 1}, "mean_difference": 0.14, "mean_absolute_difference_as_percent_of_the_mean_size": 8.8, "mean_absolute_difference_in_changes_between_members_as_percent_of_their_mean_size": 16.1}}}, {"quantity": "log₁₀ K of exchange, with no outer waters", "methods_and_checks": ["Single points in def2-TZVPD and SMD water, with any CCSD(T) in a local approximation (DLPNO) and near its basis limit, on B3LYP-D4's structures and vibrations of the lowest forms that a learned potential proposed, at 25 °C. Each species' form was chosen by ωB97M-V, allowing for outer waters, and so needn't be its lowest without them, or in another method. We found too few measured constants of this sort to check it. As a rough guide, this is the check of our binding constants. Against 553 binding constants that were measured, or follow from measured constants, ωB97M-V's values with no outer waters were 9.3 powers of ten off on average (185% of their mean size), with a mean error of +9.3.", {"for": ["Ti"], "about": "The local approximation can err more for a metal's oxo ions than for other species. On seven such reactions it was within 0.04 eV of canonical CCSD(T) for four, and off by 1.0, 2.2 and 2.3 powers of ten for the rest, the last being for HMnO₄'s pKa with no outer waters, which it puts at −2.0 against the canonical −4.3 (about 50% off)."}], "members": [{"member": "Si", "note": "[Si(OH)₄] + C₃H₆O₃ ⇌ [Si(C₃H₅O₃)(OH)₃] + H₂O.", "ωB97M-V": -2.3, "PBE0-D3(BJ)": -2.8, "r²SCAN-D4": -2.7, "LC-ωPBE-D3(BJ)": -2.5, "CCSD(T)": -2.5}, {"member": "Ti", "note": "[Ti(OH)₄(H₂O)₂] + C₃H₆O₃ ⇌ [Ti(C₃H₄O₃)(OH)₂(H₂O)₂] + 2 H₂O.", "ωB97M-V": 8.9, "PBE0-D3(BJ)": 9.5, "r²SCAN-D4": 9.2, "LC-ωPBE-D3(BJ)": 9.8, "CCSD(T)": 10.6}, {"member": "Ge", "note": "[Ge(OH)₄] + C₃H₆O₃ ⇌ [Ge(C₃H₄O₃)(OH)₂(H₂O)] + H₂O.", "ωB97M-V": -0.4, "PBE0-D3(BJ)": -1.1, "r²SCAN-D4": -0.2, "LC-ωPBE-D3(BJ)": -0.8, "CCSD(T)": -1.6}, {"member": "Zr", "note": "[Zr(OH)₄(H₂O)₂] + C₃H₆O₃ ⇌ [Zr(C₃H₄O₃)(OH)₂(H₂O)₃] + H₂O.", "ωB97M-V": 5.7, "PBE0-D3(BJ)": 5.1, "r²SCAN-D4": 5.8, "LC-ωPBE-D3(BJ)": 5.4, "CCSD(T)": 6.3}, {"member": "Hf", "note": "[Hf(OH)₄(H₂O)₂] + C₃H₆O₃ ⇌ [Hf(C₃H₄O₃)(OH)₂(H₂O)₃] + H₂O.", "ωB97M-V": 5.4, "PBE0-D3(BJ)": 4.4, "r²SCAN-D4": 4.9, "LC-ωPBE-D3(BJ)": 4.9, "CCSD(T)": 5.2}], "agreement": {"margin": 0.5, "all methods": {"on_each_member's_sign": {"agree": 4, "disagree": 0, "too_close_to_tell": 1}, "on_each_pair's_order": {"agree": 9, "disagree": 0, "too_close_to_tell": 1}}, "PBE0-D3(BJ) against ωB97M-V": {"on_each_member's_sign": {"agree": 4, "disagree": 0, "too_close_to_tell": 1}, "on_each_pair's_order": {"agree": 9, "disagree": 0, "too_close_to_tell": 1}, "mean_difference": -0.44, "mean_absolute_difference_as_percent_of_the_mean_size": 15.0, "mean_absolute_difference_in_changes_between_members_as_percent_of_their_mean_size": 11.9}, "r²SCAN-D4 against ωB97M-V": {"on_each_member's_sign": {"agree": 4, "disagree": 0, "too_close_to_tell": 1}, "on_each_pair's_order": {"agree": 9, "disagree": 0, "too_close_to_tell": 1}, "mean_difference": -0.06, "mean_absolute_difference_as_percent_of_the_mean_size": 6.6, "mean_absolute_difference_in_changes_between_members_as_percent_of_their_mean_size": 7.7}, "LC-ωPBE-D3(BJ) against ωB97M-V": {"on_each_member's_sign": {"agree": 4, "disagree": 0, "too_close_to_tell": 1}, "on_each_pair's_order": {"agree": 9, "disagree": 0, "too_close_to_tell": 1}, "mean_difference": -0.1, "mean_absolute_difference_as_percent_of_the_mean_size": 10.1, "mean_absolute_difference_in_changes_between_members_as_percent_of_their_mean_size": 10.5}, "CCSD(T) against ωB97M-V": {"on_each_member's_sign": {"agree": 4, "disagree": 0, "too_close_to_tell": 1}, "on_each_pair's_order": {"agree": 9, "disagree": 0, "too_close_to_tell": 1}, "mean_difference": 0.14, "mean_absolute_difference_as_percent_of_the_mean_size": 17.2, "mean_absolute_difference_in_changes_between_members_as_percent_of_their_mean_size": 23.2}}}, {"quantity": "the product's shortest bond from the centre to that ligand, in Å", "methods_and_checks": ["B3LYP-D4 in C-PCM water, with no outer waters. Each species' form was chosen by ωB97M-V, allowing for outer waters, and so needn't be its lowest without them, or in another method."], "members": [{"member": "Si", "note": "In [Si(C₃H₅O₃)(OH)₃].", "B3LYP-D4": 1.634}, {"member": "Ti", "note": "In [Ti(C₃H₄O₃)(OH)₂(H₂O)₂].", "B3LYP-D4": 1.832}, {"member": "Ge", "note": "In [Ge(C₃H₄O₃)(OH)₂(H₂O)].", "B3LYP-D4": 1.797}, {"member": "Zr", "note": "In [Zr(C₃H₄O₃)(OH)₂(H₂O)₃].", "B3LYP-D4": 2.041}, {"member": "Hf", "note": "In [Hf(C₃H₄O₃)(OH)₂(H₂O)₃].", "B3LYP-D4": 2.072}]}]}